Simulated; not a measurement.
{"material": "amorphous Si₈₅B₁₅ at 2.456 g/cm³", "family": "covalent amorphous films", "design": {"base": "Si", "second": "B", "second_percent": 15, "third": null, "third_percent": 0, "fourth": null, "fourth_percent": 0, "packing": 105}, "nominal_atomic_percent": {"B": 15.0, "Si": 85.0}, "method": "One cell of this glass, which learned potentials quenched from the melt and DFT then relaxed. One cell's values scatter about the glass's. Springs hindered gas molecules from forming while it was hot, and where there is Si they also hinder any O from bonding to C or H. The density is an input. So fast a quench leaves far more dangling bonds than a real film has, and the composition may really crystallise or unmix. VASP then calculated the cells in r²SCAN+rVV10 at one k-point, without spin. A cell counts as relaxed if no force is over 0.15 eV/Å. A learned potential proposes how the ions follow a strain or a field, and directions in which it slides are pinned. That can leave one cell's modulus a fifth too high. The moduli are Voigt's averages, an upper bound. Neighbours are counted within 0.4 Å of the sum of their covalent radii but not across four-membered rings, and their means are over the atoms other than hydrogen. The mean bond length averages each kind of bond's median, and leaves out bonds to hydrogen. The formation energy is from the elements' crystals and molecules, whose runs had their own cutoff and k-meshes, with no correction. The electrons' responses are plain r²SCAN's. The spectrum is of independent electrons on a finer mesh, with the empty bands raised by HSE06's shift. The index is at 633 nm, from ε∞ in a finite field, with that spectrum's dispersion. A defect's absorption can pull a cell's index below √ε∞.", "check_against_measurements": {"summary": "Against measurements on deposited films, at their measured densities, this method's mean error, and its root-mean-square error in a change, were: Young's modulus 15% high and 31% (9 cases, and 4 with no value); index 31% high and 76% (10 cases, and 7 with no value); dielectric constant κ 4% low and 23% (13 cases, and 1 with no value). Over amorphous materials of all sorts, they were 1% high and 2% for 50 bond lengths, and 1% high and 13% for 53 coordination numbers. The index did no better than predicting no change. No formation energy or thermal conductivity was compared.", "properties": {"Young's modulus": {"bar": "missed, with an error in a change of 31%, against a bar of 22% and 143% for predicting no change", "least_change_taken_as_resolved": "37%"}, "dielectric constant κ": {"bar": "missed, with an error in a change of 23%, against a bar of 15% and 40% for predicting no change", "least_change_taken_as_resolved": "27%"}, "mean bond length": {"bar": "missed, with an error in a change of 2.7% among films, against a bar of 2% and 22% for predicting no change", "least_change_taken_as_resolved": "4%"}, "mean coordination number": {"bar": "missed, with an error in a change of 13% (15% among films), against a bar of 10% and 69% for predicting no change", "least_change_taken_as_resolved": "17%"}}, "failed": {"refractive index": "an error in a change of 76%, against a bar of 3.5% and 18% for predicting no change"}}, "atoms_in_the_cell": {"B": 14, "Si": 83}, "density_g_per_cm3": 2.456, "youngs_modulus_gpa": 108.608, "mean_coordination": 4.041, "mean_bond_length_angstrom": 2.262, "formation_energy_ev_per_atom": 0.351, "pressure_gpa": 0.881, "bulk_modulus_gpa": 85.763, "shear_modulus_gpa": 42.131, "hse06_gap_between_levels_at_gamma_ev": 0.205, "failures": ["It gave no response to a field. Its gap in r²SCAN is under 0.25 eV, which is too narrow for a finite field."], "structure_from_the_learned_potential": {"cubic_cell_side_angstrom": 11.884, "positions_angstrom": {"B": [[5.912, 5.424, 6.436], [4.303, 4.734, 5.856], [4.607, 1.033, 6.244], [5.906, 9.144, 6.698], [1.493, 9.915, 3.834], [5.834, 9.531, 8.36], [0.665, 8.452, 11.193], [5.088, 0.415, 2.888], [10.491, 6.611, 8.054], [7.235, 6.487, 9.272], [1.669, 9.38, 0.383], [5.498, 6.347, 2.811], [11.826, 5.941, 7.262], [4.785, 10.608, 2.673]], "Si": [[5.883, 0.423, 4.81], [8.282, 2.502, 7.188], [10.959, 0.937, 11.855], [7.848, 1.634, 5.09], [3.334, 3.592, 1.952], [3.695, 2.672, 5.515], [6.654, 9.829, 2.94], [1.056, 11.177, 5.363], [6.559, 10.944, 11.545], [11.69, 5.152, 11.539], [0.059, 1.153, 4.247], [8.208, 7.322, 4.281], [0.209, 2.888, 11.263], [3.543, 1.684, 3.298], [0.071, 3.465, 4.229], [5.044, 5.067, 1.333], [2.045, 2.236, 0.609], [10.526, 8.653, 11.645], [8.502, 6.521, 7.709], [5.287, 1.207, 8.102], [1.994, 1.033, 8.506], [7.094, 3.35, 3.769], [1.833, 2.834, 6.966], [6.417, 11.276, 9.112], [4.789, 9.889, 0.796], [6.069, 5.122, 8.491], [5.752, 5.111, 4.412], [10.363, 9.836, 1.737], [8.732, 11.642, 9.236], [1.783, 4.736, 3.287], [10.55, 2.404, 7.39], [9.676, 0.623, 3.996], [3.806, 6.109, 11.452], [5.649, 0.871, 0.914], [1.456, 6.6, 10.809], [2.428, 7.739, 1.292], [6.701, 2.852, 8.87], [3.953, 9.498, 6.288], [10.46, 3.146, 9.55], [5.125, 8.044, 11.273], [8.357, 3.083, 1.857], [7.855, 4.645, 6.491], [6.918, 10.234, 5.306], [2.367, 8.49, 7.882], [9.304, 0.916, 1.688], [10.168, 4.167, 2.898], [10.199, 5.475, 9.759], [6.886, 2.27, 11.19], [3.025, 11.675, 6.694], [3.181, 4.647, 7.599], [0.746, 6.684, 2.517], [8.674, 5.08, 4.379], [1.148, 7.033, 6.075], [9.103, 9.422, 9.911], [10.657, 5.963, 1.564], [2.926, 5.938, 4.917], [8.186, 5.85, 10.879], [1.663, 6.221, 8.41], [7.08, 4.302, 0.323], [3.488, 9.601, 3.888], [11.021, 10.296, 6.602], [0.639, 9.373, 9.389], [10.685, 0.183, 8.036], [7.035, 7.587, 2.307], [3.033, 10.455, 11.193], [0.436, 8.285, 4.244], [4.113, 9.211, 9.423], [9.266, 10.489, 5.084], [8.866, 7.213, 0.756], [0.91, 10.438, 1.96], [3.862, 7.378, 3.259], [6.771, 7.369, 6.229], [1.428, 0.832, 2.374], [8.186, 10.805, 1.392], [0.337, 11.749, 9.793], [11.832, 4.093, 6.455], [10.598, 8.614, 8.256], [3.637, 0.815, 11.597], [9.039, 1.577, 10.642], [4.143, 4.401, 9.707], [10.057, 8.708, 3.824], [3.771, 2.027, 9.661], [6.886, 8.383, 9.698]]}}, "structure_relaxed_by_dft": {"cubic_cell_side_angstrom": 11.884, "positions_angstrom": {"B": [[5.934, 5.45, 6.388], [4.316, 4.694, 5.863], [4.633, 0.999, 6.253], [5.902, 9.205, 6.69], [1.488, 9.925, 3.848], [5.872, 9.561, 8.34], [0.702, 8.382, 11.246], [5.072, 0.399, 2.926], [10.5, 6.647, 8.109], [7.194, 6.518, 9.303], [1.656, 9.608, 0.278], [5.459, 6.316, 2.817], [11.798, 5.926, 7.3], [4.767, 10.588, 2.642]], "Si": [[5.873, 0.413, 4.809], [8.237, 2.54, 7.23], [10.974, 0.948, 0.02], [7.869, 1.571, 5.173], [3.335, 3.578, 1.952], [3.66, 2.591, 5.517], [6.642, 9.806, 2.915], [1.049, 11.177, 5.372], [6.582, 11.045, 11.556], [11.697, 5.075, 11.561], [0.071, 1.157, 4.274], [8.248, 7.257, 4.26], [0.228, 2.836, 11.18], [3.497, 1.661, 3.289], [0.11, 3.461, 4.239], [4.992, 5.077, 1.301], [2.033, 2.243, 0.587], [10.516, 8.571, 11.686], [8.484, 6.603, 7.741], [5.287, 1.191, 8.118], [1.982, 1.033, 8.547], [7.089, 3.27, 3.828], [1.794, 2.791, 6.979], [6.463, 11.309, 9.123], [4.712, 9.948, 0.768], [6.061, 5.186, 8.425], [5.684, 5.013, 4.383], [10.374, 9.779, 1.763], [8.778, 11.648, 9.277], [1.805, 4.757, 3.265], [10.517, 2.388, 7.361], [9.694, 0.597, 4.042], [3.843, 6.152, 11.409], [5.622, 0.912, 1.003], [1.438, 6.528, 10.753], [2.168, 7.805, 0.969], [6.68, 2.887, 8.951], [3.949, 9.477, 6.211], [10.45, 3.182, 9.507], [5.096, 8.138, 11.244], [8.342, 3.063, 1.905], [7.877, 4.697, 6.478], [6.972, 10.209, 5.26], [2.383, 8.515, 7.861], [9.287, 0.894, 1.744], [10.211, 4.115, 2.899], [10.21, 5.486, 9.778], [6.924, 2.197, 11.213], [2.999, 11.673, 6.703], [3.193, 4.588, 7.555], [0.742, 6.693, 2.489], [8.712, 5.02, 4.363], [1.164, 7.054, 6.102], [9.139, 9.432, 9.964], [10.657, 5.912, 1.565], [2.895, 5.885, 4.988], [8.152, 5.79, 10.857], [1.7, 6.228, 8.375], [7.044, 4.267, 0.355], [3.46, 9.566, 3.798], [11.048, 10.304, 6.63], [0.692, 9.362, 9.429], [10.711, 0.179, 8.053], [7.013, 7.55, 2.336], [3.029, 10.605, 11.067], [0.461, 8.269, 4.224], [4.124, 9.318, 9.364], [9.312, 10.436, 5.099], [8.834, 7.128, 0.77], [0.885, 10.485, 1.96], [3.878, 7.319, 3.424], [6.855, 7.421, 6.18], [1.388, 0.87, 2.367], [8.197, 10.777, 1.41], [0.335, 11.732, 9.84], [11.811, 4.09, 6.463], [10.626, 8.651, 8.302], [3.695, 0.905, 11.595], [9.089, 1.612, 10.634], [4.157, 4.443, 9.69], [10.084, 8.647, 3.825], [3.763, 2.074, 9.642], [6.935, 8.451, 9.711]]}}, "run_times": ["melt and quenches on learned NEPs in LAMMPS, and an anneal on PET-MAD-S 1.6, 6 runs (97 to 104 atoms): 2,936 to 3,270 s each on 4 vCPUs (AMD EPYC).", "r²SCAN+rVV10 relaxation in VASP, 6 runs (97 to 104 atoms): 278 to 747 s each on 16 vCPUs (AMD EPYC, Intel Xeon).", "r²SCAN response to a field in VASP, with no result, 3 runs: 47 to 69 s each on 16 vCPUs (AMD EPYC).", "r²SCAN+rVV10 elastic constants in VASP, 6 runs (97 to 104 atoms): 420 to 972 s each on 16 vCPUs (AMD EPYC, Intel Xeon).", "HSE06 levels in VASP, 4 runs (97 to 104 atoms): 70 to 106 s each on 16 vCPUs (AMD EPYC, Intel Xeon).", "r²SCAN optical spectrum in VASP, 4 runs (97 to 104 atoms): 251 to 472 s each on 16 vCPUs (AMD EPYC, Intel Xeon).", "r²SCAN response to a field in VASP (104 atoms): 1,487 s on 16 vCPUs (Intel Xeon).", "r²SCAN+rVV10 force constants in VASP (104 atoms): 502 s on 16 vCPUs (Intel Xeon)."]}